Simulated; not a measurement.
{"formula": "NaC4N3", "space_group": "P-1", "property": "refractive index and optical absorption", "method": {"name": "r²SCAN by independent particles, moved to HSE06's gap, without excitons, local fields, phonons or spin–orbit coupling", "program": "dft", "known_error": "In our tests on 54 crystals with direct gaps over 1.2 eV, it missed the refractive index measured below the gap by 3% on average, while Abbe numbers were about a quarter too high, and absorption near the edge was often only half the measured."}, "notes": ["Local fields, which are strong in a molecule or a molecular ion, would lower the index most along its bonds, and can halve the birefringence.", "Coordinates of k are in the reciprocal axes of the conventional cell.", "The remaining notes are on the crystal's structure and ground state.", "The gap in r²SCAN is typically 20 to 30% too narrow, by our tests."], "values": {"refractive_index_at_long_wavelengths": 1.67, "electronic_permittivity": 2.8, "refractive_index_at_589_nm": 1.71, "refractive_index_at_589_nm_by_polarisation": {"at 22° from a": 1.41, "at 41° from c": 1.82, "at 25° from b": 1.86}, "birefringence_at_long_wavelengths": 0.409, "birefringence_at_589_nm": 0.446, "abbe_number": 28, "onset_of_direct_absorption_at_1_per_μm_eV": 5.02, "onset_above_band_gap_eV": 0.11, "onset_of_direct_absorption_at_10_per_μm_eV": 6.02, "direct_absorption_at_589_nm_per_μm": 0, "efficiency_of_an_ideal_solar_cell_0.5_μm_thick_by_direct_absorption_percent": 0.0}, "structure": {"cell": {"a": 3.693, "b": 7.672, "c": 9.248, "alpha": 73.89, "beta": 90, "gamma": 80.22}, "sites": [["Na", "2i", 0.1792, 0.1517, 0.3409], ["C", "2i", 0.2345, 0.2299, 0.9494], ["C", "2i", 0.2516, 0.1825, 0.7003], ["C", "2i", 0.2871, 0.2926, 0.7945], ["C", "2i", 0.3585, 0.4706, 0.7334], ["N", "2i", 0.1901, 0.182, 0.0774], ["N", "2i", 0.2235, 0.0913, 0.6206], ["N", "2i", 0.4161, 0.6196, 0.684]], "relaxed_in": "r²SCAN", "starting_structure": "a calculated one from the Materials Project"}, "ground_state": {"method": "r²SCAN", "program": "dft", "energy_above_hull_meV_per_atom": 304, "magnetic_order": "none"}, "notes_on_the_results": {"notes": ["Every transition is moved up by 0.93 eV, which makes the least direct gap 4.94 eV, as in HSE06. The band gap in HSE06 is 4.91 eV, and without phonons nothing is absorbed between the two.", "The transition across r²SCAN's least direct gap, at a point near k = (0.03, 0.21, −0.25), is forbidden or nearly so: its Kane energy 2|p|²/m is under 0.01 eV. The first transition at that point whose mean Kane energy is 1 eV or more lies 1.09 eV higher.", "Some polarisation reaches 1 per μm at 4.99 eV, and at 5.35 eV all of them do, a spread of 0.36 eV. The first polarisation lies at 35° from b and the last at 8° from a, 79° apart.", "Up to 12 eV, the mean ε₂, smoothed by 0.1 eV, has 6 peaks, of which the lowest in energy and the most prominent are 0.51 at 5.6 eV, 7.6 at 6.3 eV, 7.4 at 6.7 eV and 6.4 at 8.5 eV.", "The onsets share the error of HSE06's gap. In our tests on crystals other than halides to which it gave 4 to 6 eV, HSE06 missed 14 measured band gaps by 0.4 eV on average, nearly always too narrow, and 28 edges of absorption by as much, either way."]}, "run_times": {"this_property": ["HSE06 single point with band energies (16 atoms, 24 k-points, bands at 6 k-points): 14 s on 16 vCPUs (AMD EPYC).", "r²SCAN single point with independent-particle optics (16 atoms, 84 k-points, 42-point k-mesh for the optics, 92 bands, k·p interpolation between the k-points): 18 s on 16 vCPUs (AMD EPYC).", "r²SCAN single point with independent-particle optics (16 atoms, 84 k-points, 1 k-point for the optics, 30 empty bands): 10 s on 16 vCPUs (AMD EPYC).", "Together these used 11 vCPU-minutes."]}}